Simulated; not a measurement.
{"formula": "Mo3Ge", "space_group": "Pm-3n", "property": "core-level shift in X-ray photoemission", "of": {"line": "Ge 3d", "reference": "germanium, in space group 227"}, "method": {"name": "r²SCAN without spin–orbit coupling, with a core electron lifted to the Fermi level on one atom in a supercell of 32 atoms, and the valence electrons relaxed (ΔSCF). Our own script subtracts the reference crystal's result", "program": "VASP 6.6.1, with our DFT code and pydefect 0.10.1 for a charged supercell's images", "known_error": "In our tests on 43 lines of metals it missed the measured shifts by 0.3 eV on average, and Pd's and Pt's in intermetallics were about 0.6 too high."}, "notes": ["The reference is counted from its valence band's top, so the shift is higher than it would be from its Fermi level, by up to its gap. The reference's hole is corrected for its periodic images, and that is subtracted with it.", "A positive shift is a higher binding energy than the reference's. The initial-state part is from the level's depth in the ground state, and the screening part is positive where the hole is screened less well than in the reference. Satellites, vibrations and surfaces are left out.", "The level's depth is from the crystal's own cell, and the screening part from two runs of the supercell with the same settings, with the hole and without. There the hole's atom is a species of its own, and the others may have softer PAW files.", "The reference was calculated at its measured structure."], "values": {"binding_energy_from_the_fermi_level_eV": 29.18, "binding_energy_shift_eV": -0.18, "initial_state_part_eV": 0.08, "screening_part_eV": -0.26, "counted_from": "the Fermi level", "reference_counted_from": "the valence band's top"}, "structure": {"cell": {"a": 4.934}, "sites": [["Mo", "6c", 0.25, 0, 0.5], ["Ge", "2a", 0, 0, 0]], "relaxed_in": "r²SCAN", "starting_structure": "a calculated one from the Materials Project"}, "ground_state": {"method": "r²SCAN", "program": "our DFT code", "energy_above_hull_meV_per_atom": 0, "magnetic_order": "none"}, "run_times": {"this_property": ["Our DFT code, r²SCAN DFPT permittivity and Born charges with their ground state (2 atoms, 9×9×9 k-mesh, 9×9×9 k-mesh for the density and further k-points of its own for the field's response): 6 s on 4 vCPUs (AMD EPYC).", "pydefect, image-charge correction: 3 s on 4 vCPUs (AMD EPYC).", "Its runs, timed or not, include those on its reference."]}}